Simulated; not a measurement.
{"guest": "Pt", "face": "Rh(110)", "about": "Pt in place of Rh, from the face inwards. That bears on whether it gathers at the face of a growing film of Rh, or is buried in it.", "method": "Plane-wave PAW DFT in VASP 6.6.1, with its usual datasets at 450 eV. rev-vdW-DF2 made the structures, from the proposals of the learned potential PET-MAD. RPBE, BEEF-vdW and r²SCAN+rVV10 are single points on those, with all lengths scaled to each one's own lattice. The face is an ideal one, in a small cell with no other defect, and energies are electronic unless they say otherwise. The slab is Rh48, 9.3 Å thick with its lowest 12 atoms held, in a cell of 0.61 nm² by 22.9 Å. Its k-mesh is 3×3 for structures and 4×4 shifted for energies, which are extrapolated from a Gaussian smearing of 0.2 eV, and have a dipole correction. The slab's runs have no spin, and each state was tested for a magnet from one start in rev-vdW-DF2. Against rev-vdW-DF2's, lengths are +1.2% in RPBE, +1.2% in BEEF-vdW, -0.3% in r²SCAN+rVV10. The guest is counted from solid Pt, and the atom that it replaces from solid Rh.", "search": "One Rh atom was replaced in each of 4 of its planes. At each site, PET-MAD relaxed 32 starts up to 1.5 Å off the site, and DFT the lowest one or two that stayed within 2.4 Å of it and left the other atoms on theirs. Any structure in which whole planes of the film had slid was set aside, even if lower, since these values are for the unfaulted film. The guest may be lower between the atoms, on top of the face, or where a neighbour has filled the site, none of which is sought here, and nor is any barrier.", "known_errors": ["Our check against measurements, mostly quoted ones, had only lone atoms in pure metals, with no halogen and only two on a lattice site. It added the interstitials' zero-point energies. For the deepest H's energy against the enthalpy of solution in the bulk, in 14 cases (H), rev-vdW-DF2 was off by a mean 0.11 eV (24% of their mean size), and by 21% in the changes between them, which met our mark. The first figure is 42% in RPBE, 52% in BEEF-vdW and 23% in r²SCAN+rVV10. For the face's state against the deepest, beside the enthalpy of segregation, in 15 cases (C, S, Si and H), rev-vdW-DF2 was off by a mean 0.29 eV (23% of their mean size), and by 56% in the changes between them, which missed our mark. The first figure is 25% in RPBE, 25% in BEEF-vdW and 30% in r²SCAN+rVV10. Those on a lattice site were off by 0.70 eV (50%) and 0.75 eV (79%), against measurements that we had marked beforehand as weak.", "In random samples, the differences between a case's states and tops moved by a mean 0.01 eV (1% of their mean size) and at most 0.10 eV, in 174 cases, with two more k-points each way in rev-vdW-DF2. Lone atoms' formation energies then moved by a mean 0.01 eV (1% of their mean size) and at most 0.14 eV, in 171 cases. The Bader charges' grid wasn't tested.", "Our DFT code, a second code with its own datasets, differed on the energies between states and tops by a mean 0.02 eV (1% of their mean size) and at most 0.14 eV, in 122 cases, and in r²SCAN+rVV10 by a mean 0.02 eV (1% of their mean size) and at most 0.15 eV, in 122 cases. It didn't repeat the formation energies.", "On lattice sites, a larger slab moved those differences in rev-vdW-DF2 by a mean 0.11 eV (13% of their mean size) and at most 0.53 eV, in 18 cases, and the formation energies by a mean 0.09 eV (5% of their mean size) and at most 0.59 eV, in 20 cases.", "Between the atoms, a larger slab moved those differences in rev-vdW-DF2 by a mean 0.08 eV (4% of their mean size) and at most 0.37 eV, in 9 cases, and the formation energies by a mean 0.05 eV (4% of their mean size) and at most 0.20 eV, in 9 cases.", "With three times the starts, on the same potential, 1 of 119 states and 1 of 15 tops were new or over 0.05 eV lower."], "sites": [{"site_under_the_outermost_atoms_Å": 0.0, "the_guest_lies": "in the site", "formation_energy_eV": {"rev-vdW-DF2": -0.34, "RPBE": -0.36, "BEEF-vdW": -0.33, "r²SCAN+rVV10": -0.39, "range": "0.06 eV, 17% of their mean size", "signs": "agree"}, "energy_over_that_at_5.2_Å_eV": {"rev-vdW-DF2": -0.31, "RPBE": -0.31, "BEEF-vdW": -0.31, "r²SCAN+rVV10": -0.33, "range": "0.02 eV, 6% of their mean size", "signs": "agree"}, "in_rev-vdW-DF2": {"move_off_the_site_Å": 0.05, "height_over_the_clean_face's_outermost_atoms_Å": 0.05, "nearest_neighbours_Å": {"Rh": [2.65, 2.67, 2.67, 2.67, 2.67, 2.7, 2.7]}, "bader_charge_e": -0.29, "largest_move_of_a_film_atom_Å": 0.02, "it_and_its_neighbours_Å": "Pt 0.00 0.00 0.05; Rh 0.00 0.00 -2.60; Rh 1.36 1.91 -1.21; Rh -1.36 -1.92 -1.21; Rh 2.26 -0.64 -1.21; Rh -2.26 0.64 -1.21; Rh -0.90 2.55 0.00; Rh 0.90 -2.55 0.00"}}, {"site_under_the_outermost_atoms_Å": 1.2, "the_guest_lies": "in the site", "formation_energy_eV": {"rev-vdW-DF2": -0.15, "RPBE": -0.17, "BEEF-vdW": -0.14, "r²SCAN+rVV10": -0.19, "range": "0.05 eV, 31% of their mean size", "signs": "agree"}, "energy_over_that_at_5.2_Å_eV": {"rev-vdW-DF2": -0.12, "RPBE": -0.12, "BEEF-vdW": -0.11, "r²SCAN+rVV10": -0.13, "range": "0.02 eV, 17% of their mean size", "signs": "agree"}, "in_rev-vdW-DF2": {"move_off_the_site_Å": 0.04, "height_over_the_clean_face's_outermost_atoms_Å": -1.16, "nearest_neighbours_Å": {"Rh": [2.64, 2.64, 2.65, 2.65, 2.71, 2.71, 2.74, 2.74, 2.74, 2.74, 2.8]}, "bader_charge_e": -0.26, "largest_move_of_a_film_atom_Å": 0.04, "it_and_its_neighbours_Å": "Pt 0.00 0.00 -1.16; Rh 1.37 1.93 0.02; Rh -1.37 -1.93 0.02; Rh -2.28 0.64 0.02; Rh 2.28 -0.64 0.02; Rh 0.90 -2.55 -1.18; Rh -0.90 2.55 -1.18; Rh -1.35 -1.91 -2.59; Rh 1.35 1.91 -2.59; Rh -2.25 0.64 -2.59; Rh 2.25 -0.64 -2.59; Rh 0.00 0.00 -3.96"}}, {"site_under_the_outermost_atoms_Å": 4.0, "the_guest_lies": "in the site", "formation_energy_eV": {"rev-vdW-DF2": -0.03, "RPBE": -0.05, "BEEF-vdW": -0.02, "r²SCAN+rVV10": -0.05, "range": "0.03 eV, of values near zero", "signs": "too near zero to tell"}, "energy_over_that_at_5.2_Å_eV": {"rev-vdW-DF2": 0.0, "RPBE": 0.0, "BEEF-vdW": 0.0, "r²SCAN+rVV10": 0.0, "range": "0.00 eV, of values near zero", "signs": "too near zero to tell"}, "in_rev-vdW-DF2": {"move_off_the_site_Å": 0.02, "height_over_the_clean_face's_outermost_atoms_Å": -3.93, "nearest_neighbours_Å": {"Rh": [2.68, 2.68, 2.68, 2.68, 2.71, 2.71, 2.71, 2.71, 2.71, 2.71, 2.71, 2.77]}, "bader_charge_e": -0.25, "largest_move_of_a_film_atom_Å": 0.04, "it_and_its_neighbours_Å": "Pt 0.00 0.00 -3.93; Rh -2.26 0.64 -5.23; Rh 1.35 1.92 -5.23; Rh -1.35 -1.92 -5.23; Rh 2.26 -0.64 -5.23; Rh -0.90 2.55 -3.95; Rh 0.90 -2.55 -3.95; Rh 1.36 1.91 -2.57; Rh -1.35 -1.92 -2.57; Rh -2.26 0.64 -2.57; Rh 2.26 -0.64 -2.57; Rh 0.00 0.00 -6.65; Rh 0.00 0.00 -1.17"}}, {"site_under_the_outermost_atoms_Å": 5.2, "the_guest_lies": "in the site", "formation_energy_eV": {"rev-vdW-DF2": -0.04, "RPBE": -0.05, "BEEF-vdW": -0.03, "r²SCAN+rVV10": -0.06, "range": "0.03 eV, of values near zero", "signs": "too near zero to tell"}, "in_rev-vdW-DF2": {"move_off_the_site_Å": 0.0, "height_over_the_clean_face's_outermost_atoms_Å": -5.23, "nearest_neighbours_Å": {"Rh": [2.67, 2.68, 2.68, 2.68, 2.68, 2.69, 2.71, 2.71, 2.73, 2.73, 2.74, 2.74]}, "bader_charge_e": -0.26, "largest_move_of_a_film_atom_Å": 0.03, "it_and_its_neighbours_Å": "Pt 0.00 0.00 -5.23; Rh 0.00 0.00 -2.55; Rh 1.35 1.92 -3.93; Rh -1.35 -1.92 -3.93; Rh 2.26 -0.64 -3.93; Rh -2.26 0.64 -3.93; Rh 0.00 0.00 -7.92; Rh -0.90 2.55 -5.22; Rh 0.90 -2.55 -5.22; Rh 1.35 1.92 -6.63; Rh -1.35 -1.92 -6.63; Rh 2.26 -0.64 -6.63; Rh -2.26 0.64 -6.63"}}], "doubts": ["Some of these results are doubtful; see the notes after them."], "notes_on_the_results": {"doubts": ["The state at 0.0 Å may be a magnet, as its test with spin gave no usable energy."]}, "run_times": ["a search with the learned potential PET-MAD, 5 runs (48 atoms): 35 to 74 s each on 16 vCPUs (AMD EPYC, Intel Xeon).", "rev-vdW-DF2 single point on a slab in our DFT code, 5 runs (48 atoms): 22 to 54 s each on 16 vCPUs (AMD EPYC, Intel Xeon).", "r²SCAN+rVV10 single point on a slab in our DFT code, 5 runs (48 atoms): 76 to 165 s each on 16 vCPUs (AMD EPYC, Intel Xeon)."]}